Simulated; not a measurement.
{"material": "amorphous Al₂Sr₂O₅ on 4H-SiC", "family": "amorphous insulators on GaN and silicon carbide", "design": {"channel": "4H-SiC", "host": "Sr", "guest": "Al", "share": 0.5, "nitrogen": 0}, "what": "one cell of amorphous Al₂Sr₂O₅", "formula": "Al24Sr24O60", "method": "Quenched from the melt with the learned potential PET-MAD, which also gave the vibrations, and relaxed with its cell in r²SCAN (our DFT code). The gap with vibrations is from one snapshot, so its difference from the gap at rest is noisy. A gap is at Γ. It passes over one filled level for every 20 anions, and up to as many empty ones that are spread over fewer than ten atoms. Our DFT code is version 0.2.0, and VASP is version 6.6.1, in our patched build r10. PET-MAD gives forces in two ways, as the gradient of its energy and by a quicker direct prediction, which needn't agree with it. This cell was quenched with the gradient, and the glasses in the method's own check against measurements with the direct forces. The optical permittivity is from r²SCAN in VASP.", "check_against_measurements": {"summary": "Barriers for holes were compared with 18 photoemission values from three groups, mostly of simple oxides on GaN. A change of insulator within one group's values was 0.63 eV off, against 1.03 eV for predicting no change, but among the metal oxides alone it was hardly better than predicting no change. Barriers for electrons failed the same check (1.6 eV off, no better than no change), and oxynitrides, the interface's own dipole and the other properties are unchecked.", "properties": {"barrier for holes": {"bar": "missed, with an error in a change of 0.63 eV, where 0.5 was allowed and predicting no change gives 1.03", "least_change_taken_as_resolved": "0.65 eV"}}, "failed": {"barrier for electrons": "an error in a change of 1.63 eV, against a bar of 0.50 and 1.60 for predicting no change"}}, "known_limit": "Against 12 measured cases on GaN and SiC, ten of this method's conduction edges were within about 0.8 eV, as often high as low. MgO's was about 3 eV too low, and that of an oxide of Al and Ti 1.5 eV too high. So a change in the barrier for electrons between insulators was no better than predicting none.", "caveats": ["By our own rule, a cell is partly crystallised if its cations' strongest Bragg peak is over half a perfect crystal's. Glassy ones have 0.15 to 0.4 of it, and some lie between.", "The hybrid's gaps of these glasses can miss those of real films by about 2 eV either way. Silica's is 9.9 eV against a measured 8.9 (Afanas'ev and Stesmans, 2000), and MgO's barriers on GaN are 2.3 eV for holes and 0.1 for electrons, against a measured 1.2 and 2.8 (Supardan and colleagues, 2019)."], "quench_ps": 13.8, "partly_crystallised": false, "density_g_cm3": 3.547, "optical_permittivity_zz": 2.768, "gap_ev": {"r2scan": 3.625, "hse06": 4.609, "dielectric_dependent_pbe0": 6.362, "dielectric_dependent_pbe0_with_vibrations": 6.144}, "cations": {"Al": {"anions_around": 4.0, "median_bond_angstrom": 1.766}, "Sr": {"anions_around": 5.75, "median_bond_angstrom": 2.561}}, "largest_force_left_ev_angstrom": 0.044, "structure_from_learned_potential": {"lattice_angstrom": [[12.006, 0.0, 0.0], [0.0, 12.006, 0.0], [0.0, 0.0, 12.006]], "sites_fractional": [["O", 0.1766, 0.6708, 0.8326], ["O", 0.787, 0.2848, 0.4544], ["O", 0.2292, 0.5635, 0.2652], ["Sr", 0.8863, 0.8422, 0.9212], ["O", 0.8222, 0.3922, 0.8306], ["O", 0.4595, 0.1188, 0.8924], ["Sr", 0.3471, 0.3875, 0.5337], ["Sr", 0.871, 0.591, 0.7938], ["Al", 0.2734, 0.93, 0.5993], ["O", 0.7133, 0.0331, 0.3118], ["Al", 0.7712, 0.4011, 0.9667], ["O", 0.5354, 0.5378, 0.8181], ["O", 0.1741, 0.8436, 0.6556], ["Sr", 0.2025, 0.4648, 0.072], ["Sr", 0.7559, 0.3369, 0.6437], ["O", 0.6608, 0.3132, 0.0069], ["Al", 0.6384, 0.8301, 0.762], ["Sr", 0.0719, 0.3412, 0.3455], ["O", 0.7344, 0.8978, 0.6759], ["O", 0.6675, 0.3806, 0.2813], ["Al", 0.3733, 0.1244, 0.6209], ["Al", 0.4645, 0.0414, 0.2175], ["Al", 0.3729, 0.5651, 0.3161], ["Sr", 0.6707, 0.145, 0.8846], ["O", 0.7476, 0.7704, 0.237], ["O", 0.7162, 0.1471, 0.6939], ["Al", 0.2599, 0.6963, 0.1995], ["O", 0.5187, 0.7778, 0.6947], ["O", 0.326, 0.8579, 0.4857], ["O", 0.9627, 0.7629, 0.7361], ["Al", 0.6232, 0.6169, 0.9065], ["O", 0.2932, 0.5468, 0.6721], ["O", 0.2573, 0.2663, 0.4034], ["O", 0.0645, 0.1406, 0.4029], ["Sr", 0.8858, 0.8319, 0.5551], ["O", 0.0652, 0.1336, 0.8687], ["Al", 0.9431, 0.2897, 0.1165], ["O", 0.0028, 0.306, 0.6468], ["O", 0.2207, 0.69, 0.0594], ["Al", 0.9142, 0.5418, 0.4533], ["O", 0.2158, 0.8135, 0.2737], ["O", 0.5321, 0.6747, 0.0041], ["O", 0.3764, 0.3794, 0.0567], ["Sr", 0.5053, 0.5896, 0.6215], ["Al", 0.2069, 0.1308, 0.4223], ["Al", 0.7322, 0.6995, 0.3714], ["Al", 0.8026, 0.3526, 0.3288], ["O", 0.5078, 0.1702, 0.2616], ["O", 0.2511, 0.0308, 0.3285], ["O", 0.8924, 0.4678, 0.329], ["Sr", 0.5448, 0.4639, 0.1049], ["O", 0.5581, 0.4031, 0.5094], ["Al", 0.7995, 0.0284, 0.7058], ["Sr", 0.0199, 0.3351, 0.8608], ["O", 0.9817, 0.6703, 0.9964], ["O", 0.3493, 0.0703, 0.1171], ["Sr", 0.3995, 0.3477, 0.8596], ["Sr", 0.067, 0.1259, 0.6647], ["O", 0.4498, 0.919, 0.2951], ["O", 0.3791, 0.9221, 0.9299], ["Sr", 0.1881, 0.014, 0.9746], ["Sr", 0.5386, 0.9018, 0.5172], ["Al", 0.7709, 0.9007, 0.3208], ["Al", 0.3127, 0.9003, 0.3441], ["O", 0.4756, 0.0893, 0.5296], ["O", 0.9953, 0.9905, 0.0488], ["O", 0.7072, 0.7224, 0.8384], ["O", 0.357, 0.251, 0.6819], ["O", 0.8668, 0.6721, 0.4222], ["Sr", 0.343, 0.2652, 0.2144], ["O", 0.7234, 0.5425, 0.9872], ["Al", 0.1003, 0.7874, 0.7654], ["Sr", 0.8652, 0.5918, 0.1426], ["O", 0.0527, 0.5129, 0.7334], ["O", 0.8734, 0.2562, 0.2424], ["Sr", 0.5958, 0.204, 0.4365], ["O", 0.4045, 0.6763, 0.2243], ["O", 0.7042, 0.8278, 0.4365], ["O", 0.1035, 0.8498, 0.8994], ["Sr", 0.8754, 0.1094, 0.4305], ["Sr", 0.3886, 0.7152, 0.8741], ["O", 0.2108, 0.4326, 0.8763], ["O", 0.5548, 0.0055, 0.0992], ["Al", 0.1148, 0.7163, 0.9654], ["O", 0.892, 0.4138, 0.0558], ["Sr", 0.0623, 0.9735, 0.2487], ["O", 0.6342, 0.5957, 0.3792], ["O", 0.3751, 0.586, 0.4583], ["O", 0.8688, 0.5024, 0.5893], ["O", 0.368, 0.9905, 0.6999], ["O", 0.5898, 0.946, 0.8379], ["Al", 0.1912, 0.5326, 0.7742], ["Al", 0.9489, 0.0872, 0.9475], ["Sr", 0.6924, 0.1729, 0.1644], ["Al", 0.4535, 0.9867, 0.8174], ["O", 0.0575, 0.5058, 0.4892], ["Al", 0.5811, 0.4595, 0.3756], ["O", 0.8477, 0.0292, 0.852], ["Sr", 0.2088, 0.6635, 0.51], ["O", 0.2389, 0.072, 0.5598], ["O", 0.8852, 0.1985, 0.0151], ["O", 0.9106, 0.9183, 0.3563], ["Sr", 0.5541, 0.7946, 0.1588], ["Al", 0.4414, 0.0327, 0.0114], ["O", 0.0863, 0.3099, 0.1421], ["Al", 0.0054, 0.4449, 0.6158], ["O", 0.9107, 0.0256, 0.6122], ["O", 0.4547, 0.4467, 0.2955]]}, "structure_after_r2scan": {"lattice_angstrom": [[12.183, -0.4, -0.355], [-0.4, 12.189, 0.297], [-0.355, 0.297, 11.728]], "sites_fractional": [["O", 0.1673, 0.6493, 0.8269], ["O", 0.7685, 0.2972, 0.4557], ["O", 0.2439, 0.5795, 0.2939], ["Sr", 0.9034, 0.8474, 0.8948], ["O", 0.8171, 0.3855, 0.8256], ["O", 0.4598, 0.098, 0.8796], ["Sr", 0.3699, 0.387, 0.5662], ["Sr", 0.8694, 0.5863, 0.7863], ["Al", 0.2646, 0.9161, 0.5969], ["O", 0.6512, 0.0268, 0.3368], ["Al", 0.7622, 0.3915, 0.9575], ["O", 0.5835, 0.5463, 0.7618], ["O", 0.1746, 0.8095, 0.6365], ["Sr", 0.2278, 0.4692, 0.0926], ["Sr", 0.7318, 0.3526, 0.6392], ["O", 0.6596, 0.2922, 0.9921], ["Al", 0.6495, 0.8329, 0.7637], ["Sr", 0.0916, 0.3612, 0.3774], ["O", 0.7588, 0.9101, 0.7008], ["O", 0.672, 0.3916, 0.262], ["Al", 0.3611, 0.1083, 0.6478], ["Al", 0.5275, 0.0397, 0.2509], ["Al", 0.3942, 0.5823, 0.3219], ["Sr", 0.6613, 0.1297, 0.8677], ["O", 0.7143, 0.8085, 0.2336], ["O", 0.7383, 0.151, 0.6773], ["Al", 0.2627, 0.7038, 0.2056], ["O", 0.5415, 0.7762, 0.6729], ["O", 0.3183, 0.8659, 0.4778], ["O", 0.9625, 0.752, 0.7182], ["Al", 0.6351, 0.6092, 0.8874], ["O", 0.2726, 0.5274, 0.6759], ["O", 0.2716, 0.2647, 0.4235], ["O", 0.0663, 0.154, 0.4051], ["Sr", 0.8904, 0.8558, 0.5538], ["O", 0.0772, 0.1628, 0.8822], ["Al", 0.9509, 0.2952, 0.1437], ["O", 0.0093, 0.3149, 0.5746], ["O", 0.2025, 0.6804, 0.0702], ["Al", 0.913, 0.569, 0.4412], ["O", 0.2217, 0.8293, 0.2468], ["O", 0.5233, 0.6372, 0.9668], ["O", 0.3654, 0.3523, 0.0639], ["Sr", 0.5879, 0.6182, 0.5659], ["Al", 0.2041, 0.1325, 0.4294], ["Al", 0.7322, 0.7154, 0.3552], ["Al", 0.8024, 0.3672, 0.3318], ["O", 0.5139, 0.1792, 0.2628], ["O", 0.2325, 0.0444, 0.3219], ["O", 0.8916, 0.4848, 0.3235], ["Sr", 0.5362, 0.4423, 0.0827], ["O", 0.5659, 0.403, 0.496], ["Al", 0.8244, 0.0443, 0.7172], ["Sr", 0.0032, 0.3412, 0.8951], ["O", 0.9734, 0.6495, 0.9736], ["O", 0.3187, 0.0957, 0.0682], ["Sr", 0.2923, 0.2449, 0.9093], ["Sr", 0.0983, 0.1628, 0.6752], ["O", 0.4373, 0.9386, 0.3005], ["O", 0.3937, 0.907, 0.9688], ["Sr", 0.2001, 0.9279, 0.0433], ["Sr", 0.5269, 0.9135, 0.5121], ["Al", 0.7371, 0.9179, 0.3338], ["Al", 0.3006, 0.921, 0.3346], ["O", 0.4736, 0.0981, 0.5705], ["O", 0.0104, 0.9712, 0.0432], ["O", 0.7192, 0.7294, 0.849], ["O", 0.3134, 0.2243, 0.7007], ["O", 0.8714, 0.6977, 0.3987], ["Sr", 0.3324, 0.2274, 0.2209], ["O", 0.7213, 0.5264, 0.9776], ["Al", 0.1015, 0.7671, 0.7525], ["Sr", 0.8675, 0.5763, 0.1273], ["O", 0.0348, 0.4841, 0.7379], ["O", 0.8737, 0.2669, 0.2653], ["Sr", 0.5863, 0.2064, 0.4532], ["O", 0.4076, 0.695, 0.2189], ["O", 0.6975, 0.8178, 0.4499], ["O", 0.1091, 0.8281, 0.8872], ["Sr", 0.886, 0.1505, 0.4699], ["Sr", 0.4107, 0.6494, 0.7861], ["O", 0.1914, 0.4222, 0.8959], ["O", 0.5561, 0.0281, 0.1057], ["Al", 0.1098, 0.6928, 0.9554], ["O", 0.8799, 0.3937, 0.0573], ["Sr", 0.0139, 0.0352, 0.242], ["O", 0.6542, 0.5934, 0.3697], ["O", 0.4084, 0.5928, 0.4699], ["O", 0.861, 0.5096, 0.5733], ["O", 0.3556, 0.9618, 0.7141], ["O", 0.5832, 0.924, 0.8437], ["Al", 0.1742, 0.5126, 0.7789], ["Al", 0.9743, 0.0894, 0.9623], ["Sr", 0.6941, 0.1988, 0.1678], ["Al", 0.4471, 0.9581, 0.8369], ["O", 0.0515, 0.54, 0.4896], ["Al", 0.5897, 0.4603, 0.3566], ["O", 0.8577, 0.0499, 0.8685], ["Sr", 0.2265, 0.6558, 0.5017], ["O", 0.2328, 0.056, 0.5642], ["O", 0.9317, 0.1752, 0.0673], ["O", 0.8699, 0.9717, 0.3621], ["Sr", 0.5344, 0.796, 0.0942], ["Al", 0.4336, 0.0441, 0.0201], ["O", 0.0874, 0.3416, 0.1694], ["Al", 0.9939, 0.4502, 0.6005], ["O", 0.9401, 0.038, 0.6378], ["O", 0.4632, 0.4722, 0.2771]]}, "run_times": ["r²SCAN and HSE06 on the channel's crystal in our DFT code (8 atoms): 8 s on 16 vCPUs (Intel Xeon).", "melt and quench of the insulator on the channel with PET-MAD, 10 runs (288 atoms): 897 to 3,015 s each on 16 vCPUs (AMD EPYC, Intel Xeon).", "r²SCAN relaxation of the stack in our DFT code, 10 runs (384 atoms): 194 to 441 s each on 16 vCPUs (AMD EPYC, Intel Xeon).", "melt, quench and vibrations of the glass with PET-MAD, on its energy's gradient, 6 runs (108 atoms): 2,146 to 4,028 s each on 4 vCPUs (AMD EPYC, Intel Xeon).", "r²SCAN relaxation of the glass in our DFT code, 6 runs (108 atoms): 80 to 471 s each on 16 vCPUs (AMD EPYC, Intel Xeon).", "levels of the glass in our DFT code, once with HSE06 and twice with dielectric-dependent PBE0, 6 runs (108 atoms): 180 to 767 s each on 16 vCPUs (AMD EPYC, Intel Xeon)."]}